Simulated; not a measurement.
{"formula": "Fe2P2O7", "space_group": "P-1", "property": "surface energy and band edges", "of": {"face": "(0 0 1)", "termination": "2 O, with Fe at 0.35 Å beneath it as cut"}, "method": {"name": "r²SCAN+U (U = 2.5 eV on Fe) on a slab, with HSE06 for the band edges that are marked so", "program": "dft", "known_error": "Magnets with a gap are untested, and on ten faces of other crystals ionisation energies were on average 0.8 eV too low in r²SCAN and 0.4 eV off in HSE06, and up to 1.7 and 1.1 too low. No slab in those tests had a U."}, "notes": ["Those differ slightly, which adds to the error of any difference between the runs, and can by itself fail a check.", "The slab was started in the crystal's magnetic order, and no other was tried at the face.", "The band edges are the crystal's own, and leave out the face's states in the gap.", "The moments are sizes, for each element's outermost atoms, however deep those lie. Each is within a sphere whose radius is about 0.4 of its atom's shortest bond, so a change in that bond at the face changes the value by that alone.", "The cut breaks 17.1 Fe–O (2.17 to 2.49 Å) bonds per nm², for the two new faces together.", "The slab is bare and stoichiometric. A learned potential (PET-OMat) chose its cut and starting positions, from which r²SCAN+U relaxed it, with its middle held. A reconstruction may have been missed.", "The remaining notes are on the crystal's structure and ground state.", "In our tests on oxides, the gap in r²SCAN with a U missed measured ones by 0.5 eV on average, and was about as often too wide as too narrow.", "r²SCAN+U can choose the wrong magnetic order, or give one to a crystal that really has none."], "caution": "Some of these results are doubtful; see the notes after them.", "structure": {"cell": {"a": 4.503, "b": 5.253, "c": 5.525, "alpha": 103.7, "beta": 97.93, "gamma": 99.09}, "sites": [["Fe", "2i", 0.4826, 0.318, 0.6991], ["P", "2i", 0.0914, 0.784, 0.7868], ["O", "1a", 0, 0, 0], ["O", "2i", 0.2126, 0.3812, 0.3698], ["O", "2i", 0.2757, 0.9351, 0.6355], ["O", "2i", 0.2786, 0.6223, 0.9195]], "relaxed_in": "r²SCAN+U (U = 2.5 eV on Fe)", "starting_structure": "a measured one from the Crystallography Open Database", "slab": {"atoms": 66, "thickness_A": 15.8, "surface_cell": {"a": 4.5, "b": 10.51, "gamma": 99.1}}}, "values": {"surface_energy_J_per_m2": 0.44, "ionisation_energy_eV": 5.94, "electron_affinity_eV": 2.45, "ionisation_energy_hse06_eV": 6.16, "electron_affinity_hse06_eV": 1.96, "gap_at_face_eV": 3.16, "empty_surface_states_below_conduction_bottom_eV": 0.33, "tensile_surface_stress_averaged_over_directions_N_per_m": 1.7, "outer_atoms_move_out_from_slab_middle_A": {"O": {"least": -0.05, "greatest": 0.1}}, "moment_within_spheres_of_topmost_atoms_μB": {"Fe": 3.36}, "their_moment_within_spheres_in_the_crystal_μB": {"Fe": 3.43}}, "ground_state": {"method": "r²SCAN+U", "program": "dft", "energy_above_hull_meV_per_atom": 0, "magnetic_order": "antiferromagnetic"}, "notes_on_the_results": {"notes": ["The surface energy isn't converged with thickness, or else the two slabs' spins or orbitals are in different states: a thinner slab gives 0.39 J/m².", "In HSE06 the crystal and the slab may have their open shells in different states, so its band edges are less sure.", "The surface stress isn't converged with thickness: a thinner slab gives 1.4 N/m.", "In the slab's middle, the orbitals that have a U started from the crystal's own filling. Near its faces they went on from a thinner slab's, which had started from that too. The free atoms were slightly shaken. Some or all of the outer Fe ions ended in another filling than the crystal's. The outer ions' other fillings weren't searched, and one may lie lower."]}, "run_times": {"this_property": ["The learned potential PET-OMat, first guess at the structure, which DFT may not use (22 atoms): 12 s on 4 vCPUs (AMD EPYC).", "The learned potential PET-OMat, screening and relaxations of candidate slabs, 4 runs: from 2.4 min (at most 96 atoms, 1 face) to 11 min (at most 96 atoms, 12 faces) on 16 vCPUs (AMD EPYC), summing to 24 min.", "r²SCAN+U relaxation in a fixed cell, 8 runs (spin-polarised): from 43 s (22 atoms, 50 k-points, 6 steps) to 7.5 min (66 atoms, 6 k-points, cell with vacuum, 26 steps) on 16 vCPUs (AMD EPYC), summing to 20 min.", "r²SCAN+U single point, 11 runs (spin-polarised): from 11 s (22 atoms, 60 k-points) to 85 s (66 atoms, 20 k-points, cell with vacuum) on 16 vCPUs (AMD EPYC), summing to 7.5 min.", "r²SCAN+U single point with band energies, 3 runs (spin-polarised): from 10 s (22 atoms, 32 k-points, bands at 1 k-point) to 3.3 min (66 atoms, 20 k-points, bands at 38 k-points, cell with vacuum) on 16 vCPUs (AMD EPYC), summing to 6.1 min.", "r²SCAN+U single point with band energies (22 atoms, 24 k-points, bands at 1 k-point, spin-polarised): 16 s on 4 vCPUs (AMD EPYC).", "HSE06 single point with band energies (22 atoms, 24 k-points, bands at 7 k-points, spin-polarised): 62 s on 16 vCPUs (AMD EPYC).", "HSE06 single point, 2 runs (44 atoms, spin-polarised, cell with vacuum): 45 min (9 k-points) and 53 min (6 k-points) on 16 vCPUs (AMD EPYC).", "r²SCAN+U relaxation in a fixed cell, with its SCF unconverged (44 atoms, 12 k-points, spin-polarised, cell with vacuum): 6.6 min on 16 vCPUs (AMD EPYC).", "r²SCAN+U relaxation in a fixed cell (44 atoms, 12 k-points, spin-polarised, cell with vacuum, 8 steps): 20 min on 32 vCPUs (AMD EPYC).", "Together these used 54 vCPU-hours.", "These runs were for 4 cuts of its faces together."]}}